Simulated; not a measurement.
{"formula": "K2NaScBi2", "space_group": "Ibam", "property": "Bader charges", "method": {"name": "r²SCAN+rVV10, with Bader's analysis of the density", "program": "our DFT code", "known_error": "In our tests on over 100 crystals, our DFT code's and VASP's mean charges of an element differed by 0.01 e in the median, and by about 0.3 e at most, in perchlorates, where our DFT code's match a calculation with all the electrons."}, "notes": ["A Bader charge is not an oxidation state: in a salt it's usually smaller, and in an alloy it also counts how the atoms share the space.", "Our own script averages the atoms' charges, and gives any maximum of the density on a bond between two like atoms of a non-metal or metalloid to those atoms.", "The values leave out spin–orbit coupling.", "The remaining notes are on the crystal's structure and ground state.", "With spin–orbit coupling a gap in r²SCAN+rVV10 is usually too narrow, so it needn't be nearer the real one than the gap without."], "caution": "The crystal's structure or ground state is in some doubt; see the notes after the results.", "structure": {"cell": {"a": 7.284, "b": 16.304, "c": 7.218}, "sites": [["K", "8j", 0.2231, 0.1757, 0], ["Na", "4a", 0, 0, 0.25], ["Sc", "4b", 0.5, 0, 0.25], ["Bi", "8j", 0.2183, 0.3968, 0]], "relaxed_in": "r²SCAN+rVV10", "starting_structure": "a calculated one from the Alexandria database"}, "values": {"mean_charges_e": {"K": 0.76, "Na": 0.77, "Sc": 1.5, "Bi": -1.89}, "mean_basin_volumes_Å3": {"K": 26.0, "Na": 11.0, "Sc": 14.7, "Bi": 68.4}}, "ground_state": {"method": "r²SCAN+rVV10", "program": "our DFT code", "energy_above_hull_meV_per_atom": 0, "magnetic_order": "none"}, "notes_on_the_results": {"notes": ["The remaining notes are on the crystal's structure and ground state.", "Spin–orbit coupling narrows the gap in r²SCAN+rVV10 little, if at all. In our tests on such compounds of Pb, Bi or Po, that gap was typically 20 to 30% narrower than HSE06's, which may itself be too wide."]}, "run_times": {"this_property": ["Our DFT code, r²SCAN+rVV10 single point with Bader charges (12 atoms, 96 k-points): 81 s on 4 vCPUs (Intel Xeon)."]}}